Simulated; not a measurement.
{"formula": "Pb2HfS4", "space_group": "Pbam", "property": "Bader charges", "method": {"name": "r²SCAN+rVV10, with Bader's analysis of the density", "program": "our DFT code", "known_error": "In our tests on over 100 crystals, our DFT code's and VASP's mean charges of an element differed by 0.01 e in the median, and by about 0.3 e at most, in perchlorates, where our DFT code's match a calculation with all the electrons."}, "notes": ["Sites are numbered by element in the order of the structure's list, and are given only where an element's atoms differ by 0.05 e or more.", "A Bader charge is not an oxidation state: in a salt it's usually smaller, and in an alloy it also counts how the atoms share the space.", "Our own script averages the atoms' charges, and gives any maximum of the density on a bond between two like atoms of a non-metal or metalloid to those atoms.", "The values leave out spin–orbit coupling.", "The remaining notes are on the crystal's structure and ground state.", "Without spin–orbit coupling, the gap in r²SCAN+rVV10 of a compound of Pb, Bi or Po can be far wider than the real one, as it is in PbTe and Bi₂Te₃.", "With spin–orbit coupling a gap in r²SCAN+rVV10 is usually too narrow, so it needn't be nearer the real one than the gap without."], "structure": {"cell": {"a": 7.374, "b": 12.076, "c": 3.846}, "sites": [["Pb", "4g", 0.1096, 0.3278, 0], ["Hf", "2b", 0, 0, 0.5], ["S", "4g", 0.2205, 0.0487, 0], ["S", "4h", 0.1174, 0.8028, 0.5]], "relaxed_in": "r²SCAN+rVV10", "starting_structure": "a calculated one from the Alexandria database"}, "values": {"mean_charges_e": {"Pb": 1.11, "Hf": 2.27, "S": -1.12}, "charges_of_unlike_sites_e": {"S1": -1.16, "S2": -1.08}, "mean_basin_volumes_Å3": {"Pb": 24.5, "Hf": 12.5, "S": 27.4}}, "ground_state": {"method": "r²SCAN+rVV10", "program": "our DFT code", "energy_above_hull_meV_per_atom": 28, "magnetic_order": "none"}, "run_times": {"this_property": ["Our DFT code, r²SCAN+rVV10 single point with Bader charges (14 atoms, 112 k-points): 45 s on 4 vCPUs (Intel Xeon)."]}}